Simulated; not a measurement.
{"formula": "Ba2SnO4", "space_group": "I4/mmm", "property": "core-level shift in X-ray photoemission", "of": {"line": "Ba 3d", "reference": "barium, in space group 229"}, "method": {"name": "r²SCAN without spin–orbit coupling, with a core electron taken out of one atom in a supercell of 56 atoms, and the valence electrons relaxed (ΔSCF). Our own script subtracts the reference crystal's result", "program": "VASP 6.6.1, with our DFT code and pydefect 0.10.1 for a charged supercell's images", "known_error": "In our tests on 16 lines of oxides with a gap, 11 shifts were 0.4 to 1.5 eV above the measured ones, by 1.1 on average, and the others, which were Ti's and those of the narrow-gap Bi₂O₂Se, were up to 0.8 below them."}, "notes": ["The hole leaves the supercell charged. The screening part includes a correction of +0.49 eV for its periodic images, with the electrons' permittivity of 4.0 to 4.1 that our DFT code gives in r²SCAN.", "Counted from the valence band's top, as the known error's measurements of such crystals are too, a shift tells as much of that top as of the atom's charge. Counted from the Fermi level, as most spectra are, the line would lie higher by up to that top's real distance from the conduction band. The top is r²SCAN's, whose error differs between kinds of state, so a small shift between two crystals with unlike tops may be the functional's.", "A positive shift is a higher binding energy than the reference's. The initial-state part is from the level's depth in the ground state, and the screening part is positive where the hole is screened less well than in the reference. Satellites, vibrations and surfaces are left out.", "The level's depth is from the crystal's own cell, and the screening part from two runs of the supercell with the same settings, with the hole and without. There the hole's atom is a species of its own, and the others may have softer PAW files.", "The reference was calculated at its measured structure.", "The remaining notes are on the crystal's structure and ground state.", "The gap in r²SCAN is typically 20 to 30% too narrow, by our tests."], "values": {"binding_energy_from_the_valence_band_top_eV": 777.96, "binding_energy_shift_eV": -2.54, "initial_state_part_eV": -4.37, "screening_part_eV": 1.83, "counted_from": "the valence band's top", "reference_counted_from": "the Fermi level"}, "structure": {"cell": {"a": 4.158, "c": 13.315}, "sites": [["Ba", "4e", 0, 0, 0.3539], ["Sn", "2a", 0, 0, 0], ["O", "4c", 0, 0.5, 0], ["O", "4e", 0, 0, 0.1552]], "relaxed_in": "r²SCAN", "starting_structure": "a measured one from the Crystallography Open Database"}, "ground_state": {"method": "r²SCAN", "program": "our DFT code", "energy_above_hull_meV_per_atom": 0, "magnetic_order": "none"}, "run_times": {"this_property": ["Our DFT code, r²SCAN DFPT permittivity and Born charges with their ground state (7 atoms, 72 k-points, 72-point k-mesh for the density and further k-points of its own for the field's response): 16 s on 4 vCPUs (AMD EPYC).", "pydefect, image-charge correction: 2 s on 4 vCPUs (AMD EPYC).", "Its runs, timed or not, include those on its reference."]}}